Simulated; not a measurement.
{"formula": "Ta2CoIrGe2", "space_group": "Pm", "property": "Mössbauer parameters", "of": {"nucleus": "193Ir"}, "method": {"name": "r²SCAN", "program": "dft", "known_error": "These runs use's own PAW data, which differ from the ground state's."}, "notes": ["Spin–orbit coupling is left out, which can move the gradients at and beside Ta and Ir. In our tests it moved some heavy elements' by next to nothing, and Bi's in Bi₂Se₃ by over half.", "The remaining notes are on the crystal's structure and ground state.", "r²SCAN puts the magnetic metals Cr, Fe and Co too low in energy beside many of their compounds, so one that has been made can seem unstable, most of all where that element is among its competing phases.", "In an intermetallic compound, boride, carbide or silicide of a transition metal, the gap in r²SCAN can be too wide as well as too narrow.", "With spin–orbit coupling a gap in r²SCAN is usually too narrow, so it needn't be nearer the real one than the gap without."], "caution": "The crystal's structure or ground state is in some doubt; see the notes after the results.", "values": {"sites": {"Ir1": {"isomer_shift_mm_per_s": 1.49, "quadrupole_splitting_mm_per_s": 0.69, "Vzz_1e21_V_per_m2": 4.28, "asymmetry": 0.51, "Vzz_axis": "along its bonds to Ge and Ta"}, "Ir2": {"isomer_shift_mm_per_s": 1.45, "quadrupole_splitting_mm_per_s": -0.2, "Vzz_1e21_V_per_m2": -1.26, "asymmetry": 0.55, "Vzz_axis": "at 29° to its shortest bond (to Ge)"}, "Ir3": {"isomer_shift_mm_per_s": 1.44, "quadrupole_splitting_mm_per_s": -0.18, "Vzz_1e21_V_per_m2": -1.12, "asymmetry": 0.47, "Vzz_axis": "at 48° to its shortest bond (to Ge)"}, "Ir4": {"isomer_shift_mm_per_s": 1.46, "quadrupole_splitting_mm_per_s": 0.74, "Vzz_1e21_V_per_m2": 4.68, "asymmetry": 0.38, "Vzz_axis": "along its bonds to Ge and Ta"}}, "mean_isomer_shift_mm_per_s": 1.46}, "structure": {"cell": {"a": 7.158, "b": 4.116, "c": 13.672, "beta": 99.72}, "sites": [["Ta", "1a", 0, 0, 0], ["Ta", "1a", 0.2389, 0, 0.7496], ["Ta", "1a", 0.488, 0, 0.5028], ["Ta", "1a", 0.7456, 0, 0.2417], ["Ta", "1b", 0.0089, 0.5, 0.5052], ["Ta", "1b", 0.2447, 0.5, 0.241], ["Ta", "1b", 0.5026, 0.5, 0.0056], ["Ta", "1b", 0.7635, 0.5, 0.758], ["Co", "1a", 0.1853, 0, 0.5658], ["Co", "1a", 0.688, 0, 0.0612], ["Co", "1a", 0.9407, 0, 0.817], ["Co", "1b", 0.1856, 0.5, 0.0598], ["Ir", "1a", 0.4331, 0, 0.3095], ["Ir", "1b", 0.4377, 0.5, 0.8155], ["Ir", "1b", 0.6877, 0.5, 0.5671], ["Ir", "1b", 0.9359, 0.5, 0.311], ["Ge", "1a", 0.1238, 0, 0.3817], ["Ge", "1a", 0.3704, 0, 0.1169], ["Ge", "1a", 0.6362, 0, 0.8804], ["Ge", "1a", 0.8834, 0, 0.6315], ["Ge", "1b", 0.12, 0.5, 0.8794], ["Ge", "1b", 0.3652, 0.5, 0.6258], ["Ge", "1b", 0.6238, 0.5, 0.3769], ["Ge", "1b", 0.8732, 0.5, 0.1173]], "relaxed_in": "r²SCAN", "starting_structure": "a calculated one from the Open Quantum Materials Database"}, "ground_state": {"method": "r²SCAN", "program": "dft", "energy_above_hull_meV_per_atom": 29, "magnetic_order": "none"}, "notes_on_the_results": {"notes": ["The parameters are for atoms at rest. Velocities are for the γ ray of 73 keV. The splitting has the sign of eQVzz, for the ground level's tabulated quadrupole moment Q of +751 mb (Stone, IAEA, INDC(NDS)-0833, 2021). A site's number counts its element's sites in the structure's order.", "By Löwdin's projections in the DFT code, Ir1's d orbitals hold 7.94 electrons, and dxy + dx²−y² − (dxz + dyz)/2 − dz² is +0.03, with z along the axis of Vzz; Ir2's d orbitals hold 7.94 electrons, and dxy + dx²−y² − (dxz + dyz)/2 − dz² is +0.02, with z along the axis of Vzz; Ir4's d orbitals hold 7.94 electrons, and dxy + dx²−y² − (dxz + dyz)/2 − dz² is +0.03, with z along the axis of Vzz. These counts move charge from anions to cations, so they compare only between sites with like neighbours, and to about 0.03 electron. A positive imbalance makes Vzz more positive, but uneven p orbitals, which aren't counted, often outweigh it.", "The isomer shift is against Ir metal, from the density at the nucleus by a straight line that is fitted to the measured shifts of 7 sites. So few sites make the known error itself unsure, and five of them are complex ions, which we calculated in salts of our own choice.", "The remaining notes are on the crystal's structure and ground state.", "The ground state's band edges weren't searched for again with spin–orbit coupling, so its gap with that may be too wide."]}, "run_times": {"this_property": ["r²SCAN single point with electric field gradients (24 atoms, 96 k-points): 3.7 min on 4 vCPUs (Intel Xeon).", "r²SCAN single point (24 atoms, 96 k-points): 77 s on 16 vCPUs (AMD EPYC).", "Together these used 35 vCPU-minutes."]}}